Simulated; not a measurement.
{"series": "Knocking H off Si(100)-(2×1), with one H on each dimer atom, from atom 72", "what_changes": "the kick's angle from the normal, at one azimuth", "about": "These values are gathered from the members' own records, and the series may have further members that aren't given here. A pair of members is compared in the methods that have both. The methods disagree on it if two put it in opposite orders, each by more than any stated margin, and it's otherwise too close to tell if one is within that margin. Signs are counted likewise. A percentage is null where the mean size is within the margin. Agreement between methods doesn't show that they're right.", "quantities": [{"quantity": "the least kick that takes it off, in eV", "methods_and_checks": ["Molecular dynamics in r²SCAN in VASP, on few k-points, with each threshold found to within 3%. Where surfaces are compared, each has one site, chosen for its few bonds to the host, and beside a foreign atom if any is. It needn't be the easiest site. A group's atoms all get the same velocity, and the threshold for a recoil of just one of them could be quite different. A sample was searched again in other functionals. Three thresholds in r²SCAN were checked against electron-beam damage. A threshold's largest part is the energy to free an atom, which was checked by 24 elements' cohesive energies, without zero-point or spin–orbit terms. In r²SCAN those are a mean of 0.36 eV (6%) off, and the differences between elements 0.51 eV (25%), of which 94% have the right sign. The three thresholds meet the marks that were set beforehand, but those differences miss theirs, of 20%, so a comparison between elemental solids is rough."], "members": [{"member": "0°", "r²SCAN": 3.62}, {"member": "25°", "r²SCAN": 3.77}, {"member": "50°", "note": "After a weaker kick it comes back while moving fast sideways, and might then bounce off.", "r²SCAN": 4.59}]}, {"quantity": "the frozen removal energy, in eV", "methods_and_checks": ["In VASP, on few k-points. The energy to take the kicked atoms far away with every atom frozen, theirs and the slab's, as single points on the r²SCAN structure. The slab and the free atoms are each neutral, and each the lowest that a few starting spins led to. The other methods start from r²SCAN's electronic states, and only rVV10 has long-range dispersion. Nothing relaxes, so it's more than a desorption energy. It can't be measured."], "members": [{"member": "0°", "r²SCAN": 3.51, "r²SCAN+rVV10": 3.52, "PBEsol": 3.51, "RPBE": 3.35, "HSE06": 3.49}, {"member": "25°", "r²SCAN": 3.51, "r²SCAN+rVV10": 3.52, "PBEsol": 3.51, "RPBE": 3.35, "HSE06": 3.49}, {"member": "50°", "r²SCAN": 3.51, "r²SCAN+rVV10": 3.52, "PBEsol": 3.51, "RPBE": 3.35, "HSE06": 3.49}], "agreement": {"margin": 0.1, "all methods": {"on_each_member's_sign": {"agree": 3, "disagree": 0}, "on_each_pair's_order": {"agree": 0, "disagree": 0, "too_close_to_tell": 3}}, "r²SCAN+rVV10 against r²SCAN": {"on_each_member's_sign": {"agree": 3, "disagree": 0}, "on_each_pair's_order": {"agree": 0, "disagree": 0, "too_close_to_tell": 3}, "mean_difference": 0.01, "mean_absolute_difference_as_percent_of_the_mean_size": 0.3, "mean_absolute_difference_in_changes_between_members_as_percent_of_their_mean_size": null}, "PBEsol against r²SCAN": {"on_each_member's_sign": {"agree": 3, "disagree": 0}, "on_each_pair's_order": {"agree": 0, "disagree": 0, "too_close_to_tell": 3}, "mean_difference": 0.0, "mean_absolute_difference_as_percent_of_the_mean_size": 0.0, "mean_absolute_difference_in_changes_between_members_as_percent_of_their_mean_size": null}, "RPBE against r²SCAN": {"on_each_member's_sign": {"agree": 3, "disagree": 0}, "on_each_pair's_order": {"agree": 0, "disagree": 0, "too_close_to_tell": 3}, "mean_difference": -0.16, "mean_absolute_difference_as_percent_of_the_mean_size": 4.6, "mean_absolute_difference_in_changes_between_members_as_percent_of_their_mean_size": null}, "HSE06 against r²SCAN": {"on_each_member's_sign": {"agree": 3, "disagree": 0}, "on_each_pair's_order": {"agree": 0, "disagree": 0, "too_close_to_tell": 3}, "mean_difference": -0.02, "mean_absolute_difference_as_percent_of_the_mean_size": 0.6, "mean_absolute_difference_in_changes_between_members_as_percent_of_their_mean_size": null}}}]}